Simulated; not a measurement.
{"formula": "Pb2YAlS5", "space_group": "Cmc2_1", "property": "orbital make-up of the electronic states", "method": {"name": "r²SCAN, with Löwdin's projections of the states", "program": "our DFT code", "known_error": "In our tests on 61 crystals, our DFT code and VASP agreed within 0.05 eV on a centre and 1 point on a share nine times in ten, but another choice of orbitals often changes a share by 10 to 60% of itself, and typically moves a centre by 0.1 eV, or by 0.3 for an early metal's d and 0.7 for a metal's p."}, "notes": ["Our DFT code projects the states on free atoms' orbitals, made orthogonal by Löwdin's method, and our own script averages over energy, so counts and shares are approximate.", "A shell's centre is the mean energy of the middle 80% of its filled states, over all its element's atoms, and its marks are the means around their 10% and 90% points. Its count includes its share of the bonds, so a formally empty shell has one too.", "Energies are from the valence-band top, and states are counted down to −17 eV. A shell may have gaps between its marks, so its centre is a mean and needn't be a level. Weight in a distant band can pull a mark far out, and the centre too.", "The shares of the highest filled and the lowest empty state are means over any states that are degenerate with them. Those within 0.3 eV can differ, since a flatter band nearby can outweigh that state.", "The rest of the states lies in shells that aren't named, such as most elements' outer s, or in no orbital, as between the atoms. Most metals' empty p shells aren't projected on, so their neighbours' counts and shares take in part of that weight.", "The d shell of Y is wide enough to take in part of the neighbours' states, so its weight in the filled states can be too high.", "These states are calculated without spin–orbit coupling, which would split Pb 6p.", "The remaining notes are on the crystal's structure and ground state.", "The gap in r²SCAN is typically 20 to 30% too narrow, by our tests.", "With spin–orbit coupling a gap in r²SCAN is usually too narrow, so it needn't be nearer the real one than the gap without."], "structure": {"cell": {"a": 3.904, "b": 17.616, "c": 12.782}, "sites": [["Pb", "4a", 0, 0.122, 0], ["Pb", "4a", 0, 0.13, 0.343], ["Y", "4a", 0, 0.1991, 0.7035], ["Al", "4a", 0, 0.4465, 0.0984], ["S", "4a", 0, 0.0376, 0.6955], ["S", "4a", 0, 0.2944, 0.3504], ["S", "4a", 0, 0.3214, 0.0556], ["S", "4a", 0, 0.3511, 0.6898], ["S", "4a", 0, 0.4889, 0.4502]], "relaxed_in": "r²SCAN", "starting_structure": "a calculated one from the Alexandria database"}, "values": {"filled_shells": {"Pb 6s": {"electrons_per_atom": 1.9, "centre_eV": -6.8, "lower_mark_eV": -9.0, "upper_mark_eV": -1.4}, "Pb 6p": {"electrons_per_atom": 1.4, "centre_eV": null, "lower_mark_eV": null, "upper_mark_eV": -1.2}, "Y 4d": {"electrons_per_atom": 1.7, "centre_eV": null, "lower_mark_eV": null, "upper_mark_eV": -1.2}, "Al 3p": {"electrons_per_atom": 1.6, "centre_eV": null, "lower_mark_eV": null, "upper_mark_eV": -2.3}, "S 3p": {"electrons_per_atom": 4.7, "centre_eV": -2.15, "lower_mark_eV": -4.4, "upper_mark_eV": -0.9}}, "shares_within_0.3_eV_of_the_valence_band_top_percent": {"S 3p": 74, "Pb 6s": 17, "Pb 6p": 4, "Y 4d": 2, "Al 3p": 1, "the rest": 2}, "shares_within_0.3_eV_of_the_conduction_band_bottom_percent": {"Pb 6p": 64, "S 3p": 12, "Y 4d": 9, "Al 3p": 1, "Pb 6s": 1, "the rest": 13}, "shares_of_the_highest_filled_state_percent": {"S 3p": 72, "Pb 6s": 21, "Pb 6p": 2, "Y 4d": 2, "Al 3p": 1, "the rest": 2}, "shares_of_the_lowest_empty_state_percent": {"Pb 6p": 69, "S 3p": 12, "Y 4d": 3, "Pb 6s": 1, "the rest": 15}}, "ground_state": {"method": "r²SCAN", "program": "our DFT code", "energy_above_hull_meV_per_atom": 13, "magnetic_order": "none"}, "notes_on_the_results": {"notes": ["Part of Pb 6p lies far down, among the s bands, which pull its lower mark down to −12.1 eV, and can pull its centre too, which comes out at −3.74 eV, so neither is given as a value.", "Part of Y 4d lies far down, among the s bands, which pull its lower mark down to −12.0 eV, and can pull its centre too, which comes out at −3.61 eV, so neither is given as a value.", "Part of Al 3p lies far down, among the s bands, which pull its lower mark down to −12.5 eV, and can pull its centre too, which comes out at −6.62 eV, so neither is given as a value."]}, "run_times": {"this_property": ["Our DFT code, r²SCAN single point with density of states (18 atoms, 147 k-points, 1,125-point k-mesh for the density of states): 2.4 min on 16 vCPUs (Intel Xeon)."]}}